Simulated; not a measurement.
{"formula": "ScTiB3", "space_group": "Cmcm", "property": "optical response and colour of a metal", "method": {"name": "r²SCAN", "program": "dft", "known_error": "In our tests on 21 metals, its reflectance near 633 nm missed the measured one by 4 percentage points in the median, but by 19 to 28 in copper, TiN and AuAl₂, and in an earlier test by 38 in VN."}, "notes": ["The spectrum is that of independent particles, without local fields or spin–orbit coupling. The free electrons' damping isn't calculated, but taken as 0.1 eV. The transitions between bands are smeared by 0.1 eV, and their lifetimes, which would smooth peaks and dips, are left out.", "A reflectance is a flat surface's at normal incidence, and the colour is that of its mirror reflection in daylight. They and ε are means over polarisations. The film is free-standing and has that mean ε, and the sunlight is AM1.5G. The sphere is far smaller than the wavelength, and a value for a range is a mean over photon energy.", "The lowest plasmon is taken as the first energy at which ε₁ rises through zero with an ε₂ under 2, or under 5 if that zero is sharp. The strongest peak of energy loss can lie far higher. Over 8 eV ε₁ often grazes zero, so the plasmon can be many eV wide, and another zero could have counted. Its energy hasn't been tested against measurement."], "structure": {"cell": {"a": 3.42, "b": 19.315, "c": 3.102}, "sites": [["Sc", "4c", 0, 0.0717, 0.25], ["Ti", "4c", 0, 0.796, 0.25], ["B", "4c", 0, 0.3813, 0.25], ["B", "4c", 0, 0.477, 0.25], ["B", "4c", 0, 0.6682, 0.25]], "relaxed_in": "r²SCAN", "starting_structure": "a calculated one from the Alexandria database"}, "values": {"unscreened_plasma_energy_of_free_electrons_eV": 4.23, "least_unscreened_plasma_energy_over_polarisations_eV": 2.64, "polarisation_of_plasmon_and_onset": "along c", "lowest_plasmon_eV": 20.59, "interband_onset_eV": null, "reflectance_percent": {"450 nm": 45, "550 nm": 45, "633 nm": 44, "650 nm": 44}, "permittivity_at_633_nm": {"ε1": 7.1, "ε2": 15}, "interband_ε2": {"0.5 eV": 34, "0.75 eV": 24, "1 eV": 15, "1.25 eV": 12, "1.5 eV": 11, "2 eV": 15, "3 eV": 12, "5 eV": 7.7}, "colour_CIELAB": {"L*": 73, "a*": -1, "b*": 0, "C*": 1}, "sunlight_absorbed_by_an_opaque_piece_percent": 50, "daylight_through_a_10_nm_film_percent": 29, "width_of_hyperbolic_range_eV": 0.0, "absorption_of_a_small_sphere_in_water_um2_per_um3": {"400 to 700 nm": 14, "700 to 1350 nm": 8.6}, "mean_interband_ε2_from_800_to_2500_nm": 18}, "ground_state": {"method": "r²SCAN", "program": "dft", "energy_above_hull_meV_per_atom": 70, "magnetic_order": "none"}, "notes_on_the_results": {"notes": ["The free electrons' plasma energy is 4.23 eV (4.0 along a, 2.6 along b and 5.5 along c). The plasmon is given for light polarised along c, where the crystal conducts best. That polarisation's ε₁ first rises through zero at 1.41 eV, but with an ε₂ of 7.6 that is too damped to count as a plasmon. The lowest zero that is sharp, or has little loss, is the plasmon at 20.59 eV.", "Up to 8 eV, the mean ε₂ of the transitions between bands has a local peak of 16 at 2.4 eV. For light polarised along c, the ε₂ of the transitions between bands is already over 1 at 0.3 eV, the lowest energy that is looked at, so no onset is given. A clear window, in which it stays under 1 just above the plasmon, is looked for only where the plasmon lies under 5 eV.", "At 633 nm, depending on the polarisation, it reflects 40% along a, 46% along b and 47% along c, a contrast of 7 points.", "Between 0.5 and 5 eV, a small sphere of it in water absorbs with its most prominent peak at 1.35 eV, where its cross-section for each volume is 12 μm² per μm³ and ε is −2.0 + 7.6i for the polarisation that absorbs most. By 5 eV that cross-section has risen further, to 48. The sphere's plasmon needs ε₁ near −3.5 and a small ε₂.", "From 6.60 eV to 8 eV, the highest that is looked at, ε₁ is negative for one polarisation and positive for another, and that is the widest of several such stretches. But to count as hyperbolic it has to be larger in size than ε₂ in both, and no such range is 0.05 eV wide. Within that stretch it comes nearest at 7.88 eV, where ε is −2.1 + 7.9i along a, −0.05 + 6.6i along b and 1.6 + 5.9i along c."]}, "run_times": {"this_property": ["r²SCAN single point with independent-particle optics (10 atoms, 640 k-points, 320-point k-mesh for the optics, 89 bands, k·p interpolation between the k-points): 1.8 min on 4 vCPUs (Intel Xeon)."]}}